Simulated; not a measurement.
{"formula": "Sc5Se6", "space_group": "C2/m", "property": "relaxed structure and formation energy", "method": {"name": "r²SCAN", "program": "dft", "known_error": "On compounds other than oxides and halides in our tests, it missed measured formation enthalpies by 0.06 eV per atom and volumes by 1.6% on average. Its competing phases and elements may have used any of our builds. Put on one zero, their energies agreed within 0.13 meV per atom in nine of ten, but about one magnetic run in fifty ended in another state."}, "notes": ["A learned potential took the relaxation's first steps, and DFT finished it. No distortion of lower symmetry was looked for, except any that an order of spins or orbitals brings, so the crystal may be unstable against one.", "The hull is built from a list of measured and predicted phases of these elements, in the same method. Most of those were relaxed by a learned potential and then loosely by DFT, which in a few left the potential's cell as it was.", "In our tests the cohesive energies of 22 transition metals missed by 0.4 eV per atom on average, and a compound carries its elements' errors in proportion.", "The states at the Fermi level are averaged over about 0.1 eV.", "A label such as Sc1 counts that element's sites, in the structure's order.", "The formation energy is relative to hcp Sc (ferromagnetic in r²SCAN, unlike the real metal; the moments lower that metal by about 40 meV per Sc atom) and trigonal Se.", "Our list of phases has no other structure of this formula, so none was compared."], "values": {"formation_energy_eV_per_atom": -1.941, "energy_above_hull_meV_per_atom": 0, "cohesive_energy_eV_per_atom": 5.15, "band_gap_eV": 0.0, "states_at_fermi_level_per_eV_per_atom": 0.48, "unenhanced_sommerfeld_coefficient_mJ_per_K2_per_mol_of_atoms": 1.14, "density_g_per_cm3": 4.84, "volume_Å3_per_atom": 21.8, "magnetic_order": "none", "dimensions_of_bonding": 3, "is_polar": false, "nearest_neighbours_Å": {"Sc–Se": 2.69}, "neighbours": {"Sc1": "6 Se (4 at 2.71 and 2 at 2.75 Å) [ScSe₆ octahedron]", "Sc2": "6 Se (2 at 2.70, 2 at 2.71 and 2 at 2.74 Å) [ScSe₆ octahedron]", "Sc3": "6 Se (2 at 2.69, 2 at 2.72 and 2 at 2.73 Å) [ScSe₆ octahedron]", "Se1": "5 Sc (2 at 2.69, 2 at 2.70 and 1 at 2.75 Å)", "Se2": "5 Sc at 2.71 to 2.74 Å"}, "shortest_distances_of_other_pairs_Å": {"Sc–Sc": 3.79}, "lowest_mixture_of_other_formulas": [{"formula": "Sc3Se4", "space_group": "C2/m", "share_of_atoms": 0.636, "formation_energy_eV_per_atom": -1.966, "structure_is_by_analogy": true}, {"formula": "ScSe", "space_group": "P6_3/mmc", "share_of_atoms": 0.364, "formation_energy_eV_per_atom": -1.836, "structure_is_by_analogy": true}], "energy_above_that_mixture_meV_per_atom": -23}, "structure": {"cell": {"a": 6.651, "b": 11.497, "c": 6.654, "beta": 109.53}, "sites": [["Sc", "2a", 0, 0, 0], ["Sc", "4g", 0, 0.3354, 0], ["Sc", "4h", 0, 0.1648, 0.5], ["Se", "4i", 0.2521, 0, 0.7463], ["Se", "8j", 0.2486, 0.3341, 0.7491]], "relaxed_in": "r²SCAN", "before_relaxation": {"source": "a calculated one from the Alexandria database", "space_group": "C2/m", "cell": {"a": 6.678, "b": 11.521, "c": 6.661, "beta": 109.56}, "sites": [["Sc", "2a", 0, 0, 0], ["Sc", "4g", 0, 0.3338, 0], ["Sc", "4h", 0, 0.1648, 0.5], ["Se", "4i", 0.2539, 0, 0.7457], ["Se", "8j", 0.2469, 0.3352, 0.7475]]}}, "notes_on_the_results": {"notes": ["Through their 6 Se, Sc1 and Sc2 each share edges with 10 Sc, and corners with 4 Sc (Sc–Se–Sc 179°). Through its 6 Se, Sc3 shares edges with 9 Sc, and corners with 6 Sc (Sc–Se–Sc 179°).", "The ScSe in the mixture lies 33 meV per atom below a measured form, which is in space group Fm-3m (COD 1537916).", "The relaxed crystal is itself among the listed phases, one from Alexandria.", "No lower state came from starting with parallel or opposed spins."]}, "run_times": {"relaxation_and_ground_state": ["The learned potential PET-MAD, first guess at the structure, which DFT may not use (11 atoms): 13 s on 4 vCPUs (Intel Xeon).", "r²SCAN single point, 2 runs (11 atoms): 9 s (135 k-points, light settings) and 18 s (36 k-points, spin-polarised) on 4 vCPUs (AMD EPYC).", "r²SCAN single point, 9 runs (11 atoms): from 8 s to 17 s (both of those: 135 k-points, spin-polarised, light settings) on 16 vCPUs, summing to 1.7 min.", "r²SCAN relaxation (11 atoms, 180 k-points, 5 steps): 11 s on 16 vCPUs (AMD EPYC).", "r²SCAN single point with band energies (11 atoms, 192 k-points, bands at 276 k-points): 17 s on 16 vCPUs (AMD EPYC).", "Together these used 38 vCPU-minutes."]}}